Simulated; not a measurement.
{"formula": "Mn2FeZnC", "space_group": "P4/mmm", "property": "electric field gradients and quadrupole couplings", "method": {"name": "r²SCAN", "program": "dft", "known_error": "In our tests on 74 crystals, none a known magnet or with a U, 83 quadrupole couplings lay typically 10% from the measured ones, but small ones can be far off, and in four salts with nearly degenerate d orbitals Fe's Mössbauer splittings were mostly 1.6 to 3 times too large."}, "notes": ["The gradients are for atoms at rest. Vzz is the tensor's principal value of largest size. A coupling is the size of eQVzz/h, for the isotope's tabulated quadrupole moment Q (Stone, IAEA, INDC(NDS)-0833, 2021).", "The remaining notes are on the crystal's structure and ground state.", "r²SCAN puts the magnetic metals Cr, Fe and Co too low in energy beside many of their compounds, so one that has been made can seem unstable, most of all where that element is among its competing phases.", "r²SCAN can give a metal moments that are too large, or that the real one lacks, and can choose the wrong order."], "caution": "Some of these results are doubtful; see the notes after them.", "structure": {"cell": {"a": 3.987, "c": 3.759}, "sites": [["Mn", "2e", 0, 0.5, 0.5], ["Fe", "1a", 0, 0, 0], ["Zn", "1c", 0.5, 0.5, 0], ["C", "1b", 0, 0, 0.5]], "relaxed_in": "r²SCAN", "starting_structure": "a calculated one from the Alexandria database"}, "values": {"sites": {"Mn": {"Vzz_1e21_V_per_m2": -9.69, "asymmetry": 0.14, "Vzz_axis": "at right angles to c (towards a neighbouring C)", "isotope": "55Mn", "quadrupole_coupling_size_MHz": 77.3, "highest_NQR_line_MHz": 23.1}, "Fe": {"Vzz_1e21_V_per_m2": -8.55, "asymmetry": 0.12}, "Zn": {"Vzz_1e21_V_per_m2": -0.52, "asymmetry": 0.72, "isotope": "67Zn", "quadrupole_coupling_size_MHz": 1.52, "highest_NQR_line_MHz": 0.421}, "C": {"Vzz_1e21_V_per_m2": -0.7, "asymmetry": 0.49}}}, "ground_state": {"method": "r²SCAN", "program": "dft", "energy_above_hull_meV_per_atom": 38, "magnetic_order": "antiferromagnetic"}, "notes_on_the_results": {"notes": ["Among the atoms of Mn, Vzz lies along 2 different directions.", "By Löwdin's projections, Mn's d orbitals hold 5.72 electrons, and dxy + dx²−y² − (dxz + dyz)/2 − dz² is 0.00, with z along the axis of Vzz. These counts move charge from anions to cations, so they compare only between sites with like neighbours, and to about 0.03 electron. A positive imbalance makes Vzz more positive, but uneven p orbitals, which aren't counted, often outweigh it.", "At Fe, Zn and C, a coarser mesh of k-points may change the gradient by up to a quarter, or by 0.04 × 10²¹ V/m² where it is small.", "The gradients are those of the magnetic state, whose order, uneven filling of the orbitals or slight distortion can give a site a gradient or an asymmetry that the structure's symmetry forbids. Where it makes a site's atoms differ, the largest is given. Vzz runs from −0.70 to −0.49 at C. An NQR line leaves out the hyperfine field of that order, which would split it.", "The remaining notes are on the crystal's structure and ground state.", "In its magnetic order, a distortion strains the crystal by up to 0.9% and shifts atoms by up to 0.08 Å, which is averaged out in the structure that is given."]}, "run_times": {"this_property": ["r²SCAN single point with electric field gradients, 2 runs (20 atoms, spin-polarised): 41 s (405 k-points) and 81 s (768 k-points) on 16 vCPUs (AMD EPYC).", "r²SCAN single point (20 atoms, 405 k-points, spin-polarised): 65 s on 16 vCPUs (AMD EPYC).", "Together these used 50 vCPU-minutes."]}}